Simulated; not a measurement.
{"formula": "Ti4NiC2", "space_group": "Cmcm", "property": "surface energy and work function", "of": {"face": "(0 1 0)", "terminations": ["2 Ti, with Ti at 0.67 Å beneath it as cut", "Ti, with Ni at 0.48 Å beneath it as cut"]}, "method": {"name": "r²SCAN on a slab", "program": "dft", "known_error": "In our r²SCAN tests, work functions were 0.2 eV too low on average and up to 0.7 (37 faces of 16 crystals), and five elements' mean surface energies within 21% of measurement; compounds' are untested."}, "notes": ["The slab has no spin, so any moment that Ni would take up at the face is left out.", "The surface stress is rough: in our test on one face of a metal, it went from 0.8 to 1.9 N/m with the mesh and the thickness.", "The cut breaks 29.6 Ti–Ti (2.98 to 3.21 Å), 17.8 Ti–Ni (2.38 to 2.97 Å) and 11.8 Ti–C (2.17 Å) bonds per nm², for the two new faces together.", "The slab's two sides differ, so its energy and stress are their means, and any pair of numbers is in the order of the terminations.", "The slab is bare and stoichiometric. A learned potential (PET-OMat) chose its cut and starting positions, from which r²SCAN relaxed it, with its middle held. A reconstruction may have been missed, and no other thickness was tried."], "values": {"mean_surface_energy_J_per_m2": 3.14, "work_function_eV": [3.75, 3.5], "mean_tensile_surface_stress_averaged_over_directions_N_per_m": 1.1, "outer_atoms_move_out_from_slab_middle_A": [{"Ti": -0.24}, {"Ti": -0.23}]}, "structure": {"cell": {"a": 3.08, "b": 10.247, "c": 10.962}, "sites": [["Ti", "4a", 0, 0, 0], ["Ti", "4c", 0, 0.4347, 0.25], ["Ti", "8f", 0, 0.2662, 0.6085], ["Ni", "4c", 0, 0.1124, 0.25], ["C", "8f", 0, 0.3651, 0.0605]], "relaxed_in": "r²SCAN", "starting_structure": "a calculated one from the Alexandria database", "slab": {"atoms": 42, "thickness_A": 15.4, "surface_cell": {"a": 3.08, "b": 10.96, "gamma": 90.0}}}, "ground_state": {"method": "r²SCAN", "program": "dft", "energy_above_hull_meV_per_atom": 39, "magnetic_order": "none"}, "notes_on_the_results": {"notes": ["Another cut of this face gives 2.87 J/m²."]}, "run_times": {"this_property": ["The learned potential PET-OMat, first guess at the structure, which DFT may not use (14 atoms): 8 s on 4 vCPUs (Intel Xeon).", "The learned potential PET-OMat, screening and relaxations of candidate slabs, 3 runs (at most 112 atoms): from 46 s (1 face) to 3.9 min (13 faces) on 16 vCPUs (AMD EPYC), summing to 6.7 min.", "r²SCAN relaxation in a fixed cell, 4 runs (cell with vacuum): from 48 s (14 atoms, 84 k-points, 5 steps) to 4.4 min (84 atoms, 24 k-points, 6 steps) on 16 vCPUs, summing to 8.6 min.", "r²SCAN single point, 8 runs: from 38 s (14 atoms, 198 k-points, cell with vacuum) to 3.5 min (84 atoms, 45 k-points, cell with vacuum) on 16 vCPUs (Intel Xeon), summing to 11 min.", "Together these used 7.1 vCPU-hours.", "These runs were for 4 cuts of its faces together."]}}